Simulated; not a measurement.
{"formula": "CsFeSbCl6", "space_group": "C2", "property": "effective masses", "method": {"name": "r²SCAN+U+rVV10 without spin–orbit coupling or phonons, as the bare bands' conductivity masses, averaged over each edge's carriers at 300 K", "program": "The DFT code and BoltzTraP2 26.3.1"}, "notes": ["A carrier's mass is the harmonic mean over directions.", "The distance to the next band is the least at one k-point, among the states within 0.1 eV of the edge.", "A density-of-states mass is that of one band with both spins which would hold as many carriers.", "Spin–orbit coupling on its heavy atoms can change the masses markedly.", "The moments are held in their order, which a real crystal may have lost at 300 K. Another order, even of nearly the same energy, can halve or double a heavy mass.", "Values are capped at 50 mₑ. A heavier mass is only rough, and the interpolation's noise can make it far too light.", "These masses can depend strongly on the U, and with the same U two codes differed by a quarter in one of our tests. Real carriers in such a crystal may hop as small polarons, which are left out.", "Coordinates of k are in the reciprocal axes of the conventional cell.", "The remaining notes are on the crystal's structure and ground state.", "In our tests on five chlorides and bromides, the gap in r²SCAN with a U was up to 1.5 eV too narrow.", "r²SCAN+U+rVV10 can choose the wrong magnetic order, or give one to a crystal that really has none.", "With a U, an order of the d orbitals can distort a crystal far more than it really does."], "caution": "Some of these results are doubtful; see the notes after them.", "structure": {"cell": {"a": 6.624, "b": 11.685, "c": 7.683, "beta": 90.32}, "sites": [["Cs", "2a", 0, 0, 0], ["Fe", "2b", 0, 0.3339, 0.5], ["Sb", "2b", 0, 0.6662, 0.5], ["Cl", "4c", 0.126, 0.4873, 0.3065], ["Cl", "4c", 0.1647, 0.1889, 0.311], ["Cl", "4c", 0.1891, 0.8173, 0.309]], "relaxed_in": "r²SCAN+U+rVV10 (U = 2.5 eV on Fe)", "starting_structure": "a calculated one from the Alexandria database"}, "values": {"electron_mass_mₑ": 24, "electron_masses_by_direction_mₑ": {"at 3° from a": 9.2, "at 3° from the normal to the ab plane": "over 50", "along b": "over 50"}, "electron_density_of_states_mass_mₑ": 11, "effective_density_of_conduction_states_at_300_K_per_cm3": 9e+20, "conduction_bottom_at": "near k = (0.5, 0.06, −0.5)", "distance_to_the_next_conduction_band_of_its_spin_eV": 0.13, "distance_to_the_conduction_bottom_of_the_other_spin_eV": 0.41, "hole_mass_mₑ": 4.1, "hole_masses_by_direction_mₑ": {"at 2° from the normal to the bc plane": 1.8, "at 2° from c": 9.2, "along b": 14}, "hole_density_of_states_mass_mₑ": 2.7, "effective_density_of_valence_states_at_300_K_per_cm3": 1.1e+20, "valence_top_at": "zone-boundary point k = (0, 0, 0.5)", "distance_to_the_next_valence_band_of_its_spin_eV": 0.61, "distance_to_the_valence_top_of_the_other_spin_eV": 0.4}, "ground_state": {"method": "r²SCAN+U+rVV10", "program": "dft", "energy_above_hull_meV_per_atom": 66, "magnetic_order": "ferromagnetic", "kind_of_order_is_decided_in_this_method": false}, "notes_on_the_results": {"notes": ["Electrons, whose edge lies at a point near k = (0.5, 0.06, −0.5): 9.18 mₑ at 3° from a, 87 at 3° from the normal to the ab plane and 290 along b, with a harmonic mean of 24.2. Their density-of-states mass, that of one band with both spins which would hold as many carriers as all their valleys do, is 10.9 mₑ. At the edge's own wavevector, the next band of its spin lies 0.30 eV higher. Among the states within 0.1 eV of the edge, that vertical distance falls to about 0.13 eV. The other spin's edge lies about 0.41 eV higher.", "The remaining notes are on the crystal's structure and ground state.", "The crystal's relaxation began in space group P312 with 9 atoms in the primitive cell, and didn't keep that symmetry.", "The magnetic order is undecided, since the lowest states are too close to rank with confidence."], "on_the_method": {"known_error": "We have no test on magnets or on bands as narrow as its electrons' and holes', whose masses depend strongly on the functional and the U, and whose real carriers often hop as small polarons."}}, "run_times": {"this_property": ["r²SCAN+U+rVV10 single point with band energies, 6 runs (9 atoms, 144 k-points, spin-polarised): from 20 s (bands at 1 k-point) to 90 s (bands at 295 k-points) on 16 vCPUs (Intel Xeon), summing to 4.5 min.", "BoltzTraP2, band interpolation and Boltzmann transport (9 atoms, 7 bands, 381 irreducible k-points): 4 s on 4 vCPUs (AMD EPYC).", "Together these used 72 vCPU-minutes."]}}